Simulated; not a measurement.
{"formula": "Rb2AuSbS4", "space_group": "Pbcm", "property": "Bader charges", "method": {"name": "r²SCAN+rVV10, with Bader's analysis of the density", "program": "our DFT code", "known_error": "In our tests on over 100 crystals, our DFT code's and VASP's mean charges of an element differed by 0.01 e in the median, and by about 0.3 e at most, in perchlorates, where our DFT code's match a calculation with all the electrons."}, "notes": ["Sites are numbered by element in the order of the structure's list, and are given only where an element's atoms differ by 0.05 e or more.", "A Bader charge is not an oxidation state: in a salt it's usually smaller, and in an alloy it also counts how the atoms share the space.", "Our own script averages the atoms' charges, and gives any maximum of the density on a bond between two like atoms of a non-metal or metalloid to those atoms.", "The values leave out spin–orbit coupling.", "The remaining notes are on the crystal's structure and ground state.", "The gap in r²SCAN+rVV10 is typically 20 to 30% too narrow, by our tests."], "values": {"mean_charges_e": {"Rb": 0.84, "Au": 0.06, "Sb": 1.62, "S": -0.84}, "charges_of_unlike_sites_e": {"S1": -0.93, "S2": -1.0, "S3": -0.72}, "mean_basin_volumes_Å3": {"Rb": 28.6, "Au": 31.4, "Sb": 18.5, "S": 33.3}}, "structure": {"cell": {"a": 6.699, "b": 20.055, "c": 7.159}, "sites": [["Rb", "4d", 0.0959, 0.17, 0.25], ["Rb", "4d", 0.3014, 0.488, 0.25], ["Au", "4c", 0.6019, 0.25, 0], ["Sb", "4d", 0.2058, 0.8902, 0.25], ["S", "4d", 0.0997, 0.3373, 0.25], ["S", "4d", 0.1962, 0.0058, 0.25], ["S", "8e", 0.3957, 0.636, 0.0214]], "relaxed_in": "r²SCAN+rVV10", "starting_structure": "a calculated one from the Materials Project"}, "ground_state": {"method": "r²SCAN+rVV10", "program": "our DFT code", "energy_above_hull_meV_per_atom": 10, "magnetic_order": "none"}, "run_times": {"this_property": ["Our DFT code, r²SCAN+rVV10 single point with Bader charges (32 atoms, 50 k-points): 34 s on 16 vCPUs (AMD EPYC)."]}}